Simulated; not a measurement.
{"formula": "Ta3RuPt2", "space_group": "Pmma", "property": "optical response and colour of a metal", "method": {"name": "r²SCAN", "program": "dft", "known_error": "In our tests on 21 metals, its reflectance near 633 nm missed the measured one by 4 percentage points in the median, but by 19 to 28 in copper, TiN and AuAl₂, and in an earlier test by 38 in VN."}, "notes": ["The spectrum is that of independent particles, without local fields or spin–orbit coupling. The free electrons' damping isn't calculated, but taken as 0.1 eV. The transitions between bands are smeared by 0.1 eV, and their lifetimes, which would smooth peaks and dips, are left out.", "A reflectance is a flat surface's at normal incidence, and the colour is that of its mirror reflection in daylight. They and ε are means over polarisations. The film is free-standing and has that mean ε, and the sunlight is AM1.5G. The sphere is far smaller than the wavelength, and a value for a range is a mean over photon energy.", "The lowest plasmon is taken as the first energy at which ε₁ rises through zero with an ε₂ under 2, or under 5 if that zero is sharp. The strongest peak of energy loss can lie far higher. Over 8 eV ε₁ often grazes zero, so the plasmon can be many eV wide, and another zero could have counted. Its energy hasn't been tested against measurement."], "structure": {"cell": {"a": 13.797, "b": 2.847, "c": 4.9}, "sites": [["Ta", "2e", 0.25, 0, 0.0353], ["Ta", "4i", 0.0896, 0, 0.6611], ["Ru", "2f", 0.25, 0.5, 0.5262], ["Pt", "4j", 0.0807, 0.5, 0.1665]], "relaxed_in": "r²SCAN", "starting_structure": "a calculated one from the Open Quantum Materials Database"}, "values": {"unscreened_plasma_energy_of_free_electrons_eV": 4.59, "least_unscreened_plasma_energy_over_polarisations_eV": 3.51, "polarisation_of_plasmon_and_onset": "along b", "lowest_plasmon_eV": 14.12, "interband_onset_eV": null, "reflectance_percent": {"450 nm": 52, "550 nm": 58, "633 nm": 60, "650 nm": 60}, "permittivity_at_633_nm": {"ε1": -3.1, "ε2": 28}, "interband_ε2": {"0.5 eV": 91, "0.75 eV": 60, "1 eV": 45, "1.25 eV": 34, "1.5 eV": 33, "2 eV": 27, "3 eV": 18, "5 eV": 13}, "plasmonic_quality_−ε1/ε2_at_633_nm": 0.11, "colour_CIELAB": {"L*": 81, "a*": -1, "b*": 5, "C*": 5}, "sunlight_absorbed_by_an_opaque_piece_percent": 37, "daylight_through_a_10_nm_film_percent": 18, "width_of_hyperbolic_range_eV": 0.0, "absorption_of_a_small_sphere_in_water_um2_per_um3": {"400 to 700 nm": 12, "700 to 1350 nm": 4.0}, "mean_interband_ε2_from_800_to_2500_nm": 49}, "ground_state": {"method": "r²SCAN", "program": "dft", "energy_above_hull_meV_per_atom": 70, "magnetic_order": "none"}, "notes_on_the_results": {"notes": ["The free electrons' plasma energy is 4.59 eV (3.5 along a, 5.5 along b and 4.5 along c). The plasmon is given for light polarised along b, where the crystal conducts best. That polarisation's ε₁ first rises through zero at 1.42 eV, but with an ε₂ of 29 that is too damped to count as a plasmon. The lowest zero that is sharp, or has little loss, is the plasmon at 14.12 eV.", "For light polarised along b, the ε₂ of the transitions between bands is already over 1 at 0.3 eV, the lowest energy that is looked at, so no onset is given. A clear window, in which it stays under 1 just above the plasmon, is looked for only where the plasmon lies under 5 eV.", "At 633 nm, by axis, ε is −4.4 + 27i along a, −4.6 + 37i along b and −0.33 + 19i along c. Depending on the polarisation, it reflects 62% along a, 65% along b and 53% along c, a contrast of 12 points.", "The absorption of a small sphere of it in water has no strong, clear peak between 0.5 and 5 eV, but rises to 40 μm² per μm³ by 5 eV. The sphere's plasmon needs ε₁ near −3.5 and a small ε₂.", "From 1.98 eV to 4.98 eV, ε₁ is negative for one polarisation and positive for another, and that is the widest of several such stretches. But to count as hyperbolic it has to be larger in size than ε₂ in both, and no such range is 0.05 eV wide. Within that stretch it comes nearest at 2.56 eV, where ε is −2.0 + 17i along a, −5.9 + 21i along b and 3.9 + 18i along c."]}, "run_times": {"this_property": ["r²SCAN single point with independent-particle optics (12 atoms, 360 k-points, 180-point k-mesh for the optics, 214 bands, k·p interpolation between the k-points): 3.0 min on 4 vCPUs (AMD EPYC)."]}}